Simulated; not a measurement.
{"formula": "Mn2Sb", "space_group": "P4/nmm", "property": "Bader charges", "method": {"name": "r²SCAN, with Bader's analysis of the density", "program": "our DFT code", "known_error": "In our tests on over 100 crystals, our DFT code's and VASP's mean charges of an element differed by 0.01 e in the median, and by about 0.3 e at most, in perchlorates, where our DFT code's match a calculation with all the electrons."}, "notes": ["Sites are numbered by element in the order of the structure's list, and are given only where an element's atoms differ by 0.05 e or more.", "A Bader charge is not an oxidation state: in a salt it's usually smaller, and in an alloy it also counts how the atoms share the space.", "Our own script averages the atoms' charges, and gives any maximum of the density on a bond between two like atoms of a non-metal or metalloid to those atoms.", "Electrons between the atoms, as in an electride, count as an atom's unless the density has a maximum there.", "The values leave out spin–orbit coupling.", "The remaining notes are on the crystal's structure and ground state.", "r²SCAN can give a metal moments that are too large, or that the real one lacks, and can choose the wrong order.", "r²SCAN's large moments on Mn made several metals' volumes over 5% too large in our tests."], "caution": "The crystal's structure or ground state is in some doubt; see the notes after the results.", "structure": {"origin_choice": 2, "cell": {"a": 4.168, "c": 6.507}, "sites": [["Mn", "2a", 0.75, 0.25, 0], ["Mn", "2c", 0.25, 0.25, 0.2885], ["Sb", "2c", 0.25, 0.25, 0.7203]], "relaxed_in": "r²SCAN", "starting_structure": "a measured one from the Crystallography Open Database"}, "values": {"mean_charges_e": {"Mn": 0.49, "Sb": -0.97}, "charges_of_unlike_sites_e": {"Mn1": 0.34, "Mn2": 0.63}, "mean_basin_volumes_Å3": {"Mn": 13.8, "Sb": 28.8}}, "ground_state": {"method": "r²SCAN", "program": "our DFT code", "energy_above_hull_meV_per_atom": 0, "magnetic_order": "ferrimagnetic", "kind_of_order_is_decided_in_this_method": false}, "notes_on_the_results": {"notes": ["The remaining notes are on the crystal's structure and ground state.", "Learned potentials relaxed some other structures of this formula and put them higher, and DFT didn't calculate them, so one may still be lower.", "The magnetic order is undecided, since the lowest states are too close to rank with confidence."]}, "run_times": {"this_property": ["Our DFT code, r²SCAN single point with Bader charges (6 atoms, 784 k-points, spin-polarised): 52 s on 4 vCPUs (AMD EPYC)."]}}